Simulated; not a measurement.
{"formula": "Mg13Ir3", "space_group": "R-3c", "property": "Mössbauer parameters", "of": {"nucleus": "193Ir"}, "method": {"name": "r²SCAN", "program": "dft", "known_error": "These runs use's own PAW data, which differ from the ground state's."}, "notes": ["Spin–orbit coupling is left out, which can move the gradients at and beside Ir. In our tests it moved some heavy elements' by next to nothing, and Bi's in Bi₂Se₃ by over half."], "values": {"sites": {"Ir": {"isomer_shift_mm_per_s": 0.62, "quadrupole_splitting_mm_per_s": -0.46, "Vzz_1e21_V_per_m2": -2.91, "asymmetry": 0.35, "Vzz_axis": "at 49° to its shortest bond (to Mg)"}}}, "structure": {"cell": {"a": 15.983, "c": 8.436}, "sites": [["Mg", "6a", 0, 0, 0.25], ["Mg", "18d", 0.5, 0, 0], ["Mg", "18e", 0.3686, 0, 0.25], ["Mg", "36f", 0.0318, 0.1757, 0.0789], ["Ir", "18e", 0.8279, 0, 0.25]], "relaxed_in": "r²SCAN", "starting_structure": "a measured one from the Crystallography Open Database"}, "ground_state": {"method": "r²SCAN", "program": "dft", "energy_above_hull_meV_per_atom": 17, "magnetic_order": "none"}, "notes_on_the_results": {"notes": ["The parameters are for atoms at rest. Velocities are for the γ ray of 73 keV. The splitting has the sign of eQVzz, for the ground level's tabulated quadrupole moment Q of +751 mb (Stone, IAEA, INDC(NDS)-0833, 2021).", "At Ir, a coarser mesh of k-points changes the quadrupole splitting by 0.09 mm/s.", "By Löwdin's projections in the DFT code, Ir's d orbitals hold 8.84 electrons, and dxy + dx²−y² − (dxz + dyz)/2 − dz² is 0.00, with z along the axis of Vzz. These counts move charge from anions to cations, so they compare only between sites with like neighbours, and to about 0.03 electron. A positive imbalance makes Vzz more positive, but uneven p orbitals, which aren't counted, often outweigh it.", "The isomer shift is against Ir metal, from the density at the nucleus by a straight line that is fitted to the measured shifts of 7 sites. So few sites make the known error itself unsure, and five of them are complex ions, which we calculated in salts of our own choice."]}, "run_times": {"this_property": ["r²SCAN single point with electric field gradients (32 atoms, 175 k-points): 4.5 min on 4 vCPUs (Intel Xeon).", "r²SCAN single point with electric field gradients on a coarser k-mesh as a check (32 atoms, 5×5×5 k-mesh): 51 s on 4 vCPUs (Intel Xeon).", "r²SCAN single point (32 atoms, 175 k-points): 34 s on 16 vCPUs (AMD EPYC).", "Together these used 30 vCPU-minutes."]}}